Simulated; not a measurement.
{"formula": "ZrMn6Sn4Ge2", "space_group": "P6/mmm", "property": "orbital make-up of the electronic states", "method": {"name": "r²SCAN, with Löwdin's projections of the states", "program": "our DFT code", "known_error": "In our tests on 61 crystals, our DFT code and VASP agreed within 0.05 eV on a centre and 1 point on a share nine times in ten, but another choice of orbitals often changes a share by 10 to 60% of itself, and typically moves a centre by 0.1 eV, or by 0.3 for an early metal's d and 0.7 for a metal's p."}, "notes": ["Our DFT code projects the states on free atoms' orbitals, made orthogonal by Löwdin's method, and our own script averages over energy, so counts and shares are approximate.", "A shell's centre is the mean energy of the middle 80% of its filled states, over all its element's atoms, and its marks are the means around their 10% and 90% points. Its count includes its share of the bonds, so a formally empty shell has one too.", "Energies are from the Fermi level, and states are counted down to −12 eV, or −17 for Zr 4d, Sn 5s, Sn 5p, Ge 4s and Ge 4p. A shell may have gaps between its marks, so its centre is a mean and needn't be a level. Weight in a distant band can pull a mark far out, and the centre too.", "Densities of states are of both spins, and are converged to about 5%, except beside narrow peaks and in dips. Those at the Fermi level are averaged over about 0.1 eV, so beside a steep edge they take in its tail.", "The rest of the states lies in shells that aren't named, such as most elements' outer s, or in no orbital, as between the atoms. Most metals' empty p shells aren't projected on, so their neighbours' counts and shares take in part of that weight.", "These states are calculated without spin–orbit coupling, which would split Sn 5p.", "The remaining notes are on the crystal's structure and ground state.", "r²SCAN puts grey tin, the reference for Sn, about 0.1 eV per atom too far below white tin, the metal (against the real difference in Mehl et al., arXiv:2010.07168). So a metal's formation energy can be about 0.1 eV too high for each Sn atom, as our fit to measured intermetallics also finds, with a wide scatter. That changes its energy above the hull only where elemental Sn is a competing phase.", "r²SCAN can give a metal moments that are too large, or that the real one lacks, and can choose the wrong order.", "r²SCAN's large moments on Mn made several metals' volumes over 5% too large in our tests."], "structure": {"cell": {"a": 5.432, "c": 8.771}, "sites": [["Zr", "1a", 0, 0, 0], ["Mn", "6i", 0.5, 0, 0.2287], ["Sn", "2d", "1/3", "2/3", 0.5], ["Sn", "2e", 0, 0, 0.3309], ["Ge", "2c", "1/3", "2/3", 0]], "relaxed_in": "r²SCAN", "starting_structure": "a guess, made by putting other elements into another crystal's structure, and relaxing or resizing it with learned potentials"}, "values": {"filled_shells": {"Zr 4d": {"electrons_per_atom": 3.2, "centre_eV": -2.05, "lower_mark_eV": -6.3, "upper_mark_eV": -0.4}, "Mn 3d": {"electrons_per_atom": 5.8, "centre_eV": -2.44, "lower_mark_eV": -4.2, "upper_mark_eV": -0.6}, "Sn 5s": {"electrons_per_atom": 1.5, "centre_eV": -7.58, "lower_mark_eV": -10.5, "upper_mark_eV": -2.8}, "Sn 5p": {"electrons_per_atom": 2.9, "centre_eV": -3.47, "lower_mark_eV": -7.9, "upper_mark_eV": -0.8}, "Ge 4s": {"electrons_per_atom": 1.5, "centre_eV": -9.28, "lower_mark_eV": -10.9, "upper_mark_eV": -5.1}, "Ge 4p": {"electrons_per_atom": 3.2, "centre_eV": -3.54, "lower_mark_eV": -6.2, "upper_mark_eV": -1.0}}, "states_at_the_fermi_level_per_eV_per_atom": 0.8, "mean_states_per_eV_per_atom_in_ranges_from_the_fermi_level": {"−1.5 to 0 eV": 0.69, "−0.3 to 0 eV": 0.73, "0 to 0.3 eV": 0.56, "0 to 1.5 eV": 0.47}, "shares_at_the_fermi_level_percent": {"Mn 3d": 68, "Sn 5p": 12, "Zr 4d": 8, "Ge 4p": 4, "Sn 5s": 1, "the rest": 6}, "states_at_the_fermi_level_per_eV_per_atom_of_its_element": {"Zr 4d": 0.79, "Mn 3d": 1.17, "Sn 5s": 0.038, "Sn 5p": 0.32, "Ge 4s": 0.025, "Ge 4p": 0.23}}, "ground_state": {"method": "r²SCAN", "program": "our DFT code", "energy_above_hull_meV_per_atom": 34, "magnetic_order": "antiferromagnetic"}, "notes_on_the_results": {"notes": ["Within 1.5 eV of the Fermi level the density of states, per eV and atom and averaged over about 0.1 eV, is highest (0.96) at −0.65 eV. Within 1.5 eV of the Fermi level it is lowest (0.32) at +0.60 eV."]}, "run_times": {"this_property": ["Our DFT code, r²SCAN single point with density of states (26 atoms, 192 k-points, 784-point k-mesh for the density of states, spin-polarised): 78 s on 16 vCPUs (AMD EPYC)."]}}